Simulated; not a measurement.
{"what": "Modifying a surface, as before an etch: added HF, on β-Si₃N₄(0001) with 6.0 F and 6.0 NH per nm²", "coverage": "6 HF molecules in the cell, which is 4.0 per nm², or 2 for each (1×1) cell of the unreconstructed face", "series": "The coverage changes, through 1, 2, 4, 6 and 8 in the cell.", "method": "Plane-wave PAW DFT in our DFT code, with a smooth cutoff centred on 570 eV, a Γ-centred 2×2 mesh, a dipole correction, and Gaussian smearing of 0.02 eV, extrapolated to zero. Slabs and gases were relaxed in r²SCAN+rVV10. RPBE, rev-vdW-DF2 and HSE06 are single points on the r²SCAN+rVV10 structures and lattice, and of those only rev-vdW-DF2 has dispersion. The cell keeps the untreated lattice, so a modified layer can be strained. Energies have no zero-point, thermal or spin–orbit terms, and none is a barrier. Each slab's energy had a search for lower electronic states, spin-polarised ones included (a lighter one in HSE06). Each gas is the lowest of a few shapes, in each functional's own lowest spin, which needn't be the measured ground state.", "starting_surface": "F₉H₂₇N₆₀Si₄₅, over 149.9 Å². The slab was cut from the bulk crystal, with five atomic planes. Its lowest layers are held at the bulk's places, and their cut bonds are capped with H. Its top was annealed with the learned potential PET-MAD-S 1.6, and r²SCAN+rVV10 then chose among several forms. The crystal's own narrow channels run straight through the slab, to its held back. Its lowest empty level lies at its back.", "search": "Basin hopping with short anneals, on the learned potentials PET-MAD-XS and PET-MAD-S (1.6), which have no spin, tried 13,303 structures, with the added atoms on the surface, in its bonds and beneath it. From the lowest, 400 more were tried on another learned potential. The lowest structures at a neighbouring coverage (after a further search) were also tried here, first on a learned potential. The structure shown was missed by this coverage's own search, and found by a further search from a neighbouring coverage's lowest. The surface's own atoms could move, but none was added or lost. A structure didn't count if a molecule had come off (but for a hydride that hydrogen bonds hold), if two like added atoms had bonded, if one lay among the held atoms, or if it stood over 6 Å above the starting top. DFT calculated 29 of them and relaxed 23, with PET-MAD-S choosing the optimiser's steps. The lowest in this cell needn't be the real surface's form, nor one that it can reach.", "known_errors": "This surface's values haven't been checked against measurements. On elemental metals, r²SCAN+rVV10 overbound 14 measured adatoms by a mean 12% of their bonds (0.41 eV), and RPBE erred by 5%. Against nine measured enthalpies of reactions among main-group gases, the bare electronic energies were off by a mean 2% (0.16 eV) in r²SCAN+rVV10, 8% in RPBE, 5% in rev-vdW-DF2 and 2% in HSE06. Against four of tungsten's fluorides, which also lack spin–orbit coupling, r²SCAN+rVV10 overbound by a mean 7% (0.9 eV). Removal energies haven't been checked against measurements, and aren't etch rates. They can jump by several eV between coverages, with how well the hole heals. Of about 1,600 whose remaining atoms another calculation also reached, a fifth were over 10% lower with the rest in its lowest known form. RPBE's removal energies can be far below the others'. In one test each on Si, TiN and HfO₂, relaxing the slabs in RPBE at its own volume raised them by 1, 5 and 19% (up to 0.65 eV), which closed under a fifth of that difference. A second search, twice as hard and from another seed, ended over 0.05 eV a cell above or below the first in 3 of 78 plain overlayers, and in 33 of 76 rebuilt layers. Those 33 differed by a median 3% of the mean reaction energy (0.04 eV), and four by over 10%. On the same structures and one k-point, VASP differed from our DFT code by a mean 0.7% in both 173 reaction energies (0.01 eV) and 100 removal energies (0.03 eV). Lower structures can still have been missed. A rebuilt layer's shift of levels depends on the structure that its search ended in, which all the methods share. In 76 such layers a second search moved it by a mean 22% (0.24 eV) in r²SCAN+rVV10, and by up to 2 eV, with a change of sign. It moved 78 plain overlayers' shifts by a mean 4%, and seven of those by 0.05 to 0.5 eV.", "lowest_structure_in_r²SCAN+rVV10": "Back bonds broken in the cell: 7 (3 of them to the starting surface's bridging OH, NHₓ or F). Added atoms that lie beneath a neighbour, other than H on N, O or a halogen: 0. Atoms other than H, N, O, S and halogens that lie over 1.2 Å from the starting places that they best match: 3 Si (up to 3.0 Å; 3 lifted by over 1.5 Å, and at most 2.0). Still whole: 0 of the 6 HF. New bonds among the surface's own atoms: 1 Si–N. Formed, and still on the surface: 1 NH₃.", "reaction_energies_eV (negative is downhill)": [{"reaction": "HF(g) → HF(surface, split or whole)", "mean_from_the_starting_surface": {"r²SCAN+rVV10": -1.04, "RPBE": -0.73, "rev-vdW-DF2": -0.91, "HSE06": -0.84}, "methods_on_its_sign": "they agree", "mean_from_4_to_6_in_the_cell": {"r²SCAN+rVV10": -1.05, "RPBE": -0.95, "rev-vdW-DF2": -0.94, "HSE06": -0.91}}], "taking_off_an_atom": {"about": "The energy to take one atom of the surface into the gas, alone or with ligands from within 5 Å. PET-MAD-S ranked up to 12 unlike atoms that have enough within that reach, mostly with only their own and the nearest others, and DFT relaxed what the easiest of those left behind. That had no further search, so each value is an upper bound on its reaction's energy in this cell. A lone atom was taken from a modified site. Bonds and moves are net changes, since a like atom can drop into the hole. Only these products were tried.", "from_this_surface": [{"leaves_as": "SiF₄(g)", "its_unpaired_electrons_in_r²SCAN+rVV10": 0, "energy_eV": {"r²SCAN+rVV10": 4.47, "RPBE": 3.03, "rev-vdW-DF2": 3.94, "HSE06": 3.93}, "methods_on_the_sign": "they agree", "bonds_cut": {"Si–N": 1, "Si–F": 1}, "its_ligands": "It had 3 of its 4 ligands, and took 1 from other atoms.", "atoms_tried": 9, "largest_move_of_the_rest_Å": 1.42, "with_the_rest_in_its_lowest_known_form": {"about": "Another calculation reached a lower structure of the remaining atoms, by taking SiF₄ off the surface with added HF (6 in the cell), in another structure of that surface. Getting there from this one may take several hops, which weren't calculated.", "energy_eV": {"r²SCAN+rVV10": 2.75, "RPBE": 1.91, "rev-vdW-DF2": 2.5, "HSE06": 2.3}}}, {"leaves_as": "NH₃(g)", "its_unpaired_electrons_in_r²SCAN+rVV10": 0, "energy_eV": {"r²SCAN+rVV10": 0.55, "RPBE": 0.19, "rev-vdW-DF2": 0.53, "HSE06": 0.35}, "methods_on_the_sign": "they agree", "its_ligands": "It had 3 of its 3 ligands already.", "atoms_tried": 12, "largest_move_of_the_rest_Å": 0.65}]}, "the_modified_layer": {"about": "All in r²SCAN+rVV10, as means over each group. For the surface's own atoms, two numbers are the values before and after the modification. Bonds are judged by distance. A back bond joins two of the starting surface's atoms, other than H and terminal groups, and counts as broken once it's 25% longer or another atom has gone into it. ICOHP (more negative for a stronger covalent bond, and not a bond energy) and the bond order ICOBI come from our DFT code's own, still provisional projection, and compare only between bonds of the same elements. Bader's charges are left out where their basins are in doubt. Löwdin's depend on the projection, and show only trends.", "added_atoms": [{"atoms": "6 F, bonded to 1 Si", "height_over_those_Å": 0.94, "Bader_charge_e": -0.87, "Löwdin_charge_e": -0.47, "F–Si": {"length_Å": 1.582, "ICOHP_eV": -8.95, "ICOBI": 0.67}}, {"atoms": "6 H, bonded to 1 N", "height_over_those_Å": 0.6, "Bader_charge_e": 0.41, "Löwdin_charge_e": 0.32, "H–N": {"length_Å": 1.015, "ICOHP_eV": -9.01, "ICOBI": 0.85}}], "lowest_and_highest_added_atom_over_the_starting_top_Å": [-2.07, 1.83], "mean_distance_to_the_nearest_like_added_atom_Å": {"H": 2.55, "F": 3.37}, "the_surface's_atoms": [{"atoms": "4 N, bonded to 1 H of the added atoms", "rise_Å": 0.06, "Bader_charge_e": [-2.42, -2.03], "change_of_Löwdin_charge_e": 0.08, "back_bonds_an_atom": {"before": 3.0, "kept": 2.0, "broken": 1.0}, "kept_back_bonds": {"to": "Si", "length_Å": [1.725, 1.7], "ICOHP_eV": [-8.19, -8.59], "ICOBI": [0.78, 0.817]}}, {"atoms": "1 lifted N, bonded to 2 H of the added atoms", "rise_Å": 2.39, "Bader_charge_e": [-2.01, -1.09], "change_of_Löwdin_charge_e": 0.2, "back_bonds_an_atom": {"before": 2.0, "kept": 0.0, "broken": 2.0}}, {"atoms": "2 Si, bonded to 1 F of the added atoms", "rise_Å": -0.05, "Bader_charge_e": [3.22, 3.26], "change_of_Löwdin_charge_e": 0.12, "back_bonds_an_atom": {"before": 4.0, "kept": 3.0, "broken": 1.0}, "kept_back_bonds": {"to": "N", "length_Å": [1.737, 1.717], "ICOHP_eV": [-8.06, -8.4], "ICOBI": [0.778, 0.804]}}, {"atoms": "2 lifted Si, bonded to 1 F of the added atoms", "rise_Å": 1.77, "Bader_charge_e": [3.27, 3.31], "change_of_Löwdin_charge_e": 0.15, "back_bonds_an_atom": {"before": 3.0, "kept": 1.5, "broken": 1.5, "new": {"N": 0.5}}, "kept_back_bonds": {"to": "N", "length_Å": [1.7, 1.711], "ICOHP_eV": [-8.59, -8.42], "ICOBI": [0.817, 0.814]}}, {"atoms": "1 lifted Si, bonded to 2 F of the added atoms", "rise_Å": 1.96, "Bader_charge_e": [3.27, 3.35], "change_of_Löwdin_charge_e": 0.28, "back_bonds_an_atom": {"before": 3.0, "kept": 1.0, "broken": 2.0}, "kept_back_bonds": {"to": "N", "length_Å": [1.715, 1.687], "ICOHP_eV": [-8.2, -8.87], "ICOBI": [0.783, 0.867]}}], "broken_back_bonds_in_the_cell": 7, "held_by_hydrogen_bonds_alone": {"NH₃": 1}}, "levels_eV": {"about": "The edges are the highest filled and lowest empty levels on the mesh, from the vacuum over the top face. The whole slab's are often states of its untreated back, so the upper half's take only levels with a third or more of their weight above about the starting slab's middle, and can jump by 1 eV or more as a level crosses that share. They are a thin slab's, which may be surface states, and aren't the bulk's ionisation energy or electron affinity.", "edges": {"r²SCAN+rVV10": {"before": {"whole_slab": [-6.26, -1.6], "upper_half": [-6.26, -0.93]}, "after": {"whole_slab": [-6.48, -1.79], "upper_half": [-6.48, -1.27]}}, "HSE06": {"before": {"whole_slab": [-6.92, -1.87], "upper_half": [-6.92, -0.9]}, "after": {"whole_slab": [-7.16, -2.08], "upper_half": [-7.16, -1.17]}}}, "rise_of_the_vacuum_level_over_the_held_atoms'_potential": {"r²SCAN+rVV10": 0.2, "RPBE": 0.2, "rev-vdW-DF2": 0.19, "HSE06": 0.22}}, "other_structures": {"others_that_r²SCAN+rVV10_relaxed_to_within_0.01_to_0.2_eV_a_cell": 4, "some_with_other_sites_or_bonds (which needn't be the next lowest)": [{"r²SCAN+rVV10_energy_above_this_one_eV_a_cell": 0.16, "added_atoms": "5 F bonded to 1 Si; 5 H bonded to 1 N; 1 F bonded to 1 H; 1 H bonded to 1 F and 1 N. Broken bonds of the surface's own: 5."}, {"r²SCAN+rVV10_energy_above_this_one_eV_a_cell": 0.41, "added_atoms": "6 F bonded to 1 Si; 6 H bonded to 1 N. Broken bonds of the surface's own: 6."}, {"r²SCAN+rVV10_energy_above_this_one_eV_a_cell": 3.16, "added_atoms": "5 F bonded to 1 H; 5 H bonded to 1 F; 1 F held by hydrogen bonds alone; 1 H bonded to 1 N. Broken bonds of the surface's own: 0."}]}, "structure": {"about": "Relaxed in r²SCAN+rVV10, in Cartesian Å, and without its 60 deepest atoms.", "cell": [[13.158, 0.0, 0.0], [-6.579, 11.395, 0.0], [0.0, 0.0, 28.0]], "added": ["F 1.03 3.45 12.08", "H 4.80 6.26 12.05", "F 9.16 0.95 12.01", "H 5.45 7.73 11.75", "F 2.59 5.38 11.58", "F 4.72 0.49 10.84", "H 3.19 3.47 9.67", "F 8.77 2.78 8.79", "F 2.24 6.55 8.76", "H 0.64 5.01 8.33", "H 7.24 1.16 8.30", "H 3.62 4.87 8.18"], "others": ["F 4.71 2.95 11.58", "F 0.65 10.75 11.58", "N 4.92 6.98 11.34", "H 3.98 7.33 11.15", "Si 8.08 0.53 10.95", "Si 1.54 4.41 10.94", "N 7.00 1.83 10.75", "Si 5.32 1.92 10.55", "H 7.48 2.71 10.54", "F 0.27 5.25 10.54", "F 1.82 1.12 10.27", "F 6.79 8.97 10.27", "F -2.25 8.64 10.26", "F 8.55 5.08 10.23", "F 11.00 1.13 10.23", "F 1.97 8.72 10.20", "H 5.89 6.44 9.84", "H -0.64 10.11 9.82", "H -0.69 2.51 9.81", "H -2.02 5.71 9.81", "H -3.95 10.55 9.79", "H 4.56 9.52 9.77", "N 2.18 3.60 9.61", "N 2.25 11.27 9.53", "N 8.75 7.55 9.16", "Si 1.48 2.11 9.07", "Si 1.53 9.74 9.05", "Si 10.46 0.22 9.04", "N 4.79 2.45 9.02", "Si 8.07 5.98 9.00", "Si -2.71 7.79 8.99", "Si 7.74 8.92 8.99", "N 6.39 6.12 8.98", "N -2.00 6.26 8.96", "N -0.15 9.95 8.95", "N -0.18 2.38 8.94", "N 4.63 10.10 8.94", "N -4.42 10.28 8.93", "H 5.06 3.42 8.83", "N -2.20 11.38 7.67", "N 4.40 7.63 7.67", "N 10.95 3.79 7.66", "N 2.00 1.40 7.58", "Si -3.92 11.18 7.58", "Si -1.17 9.99 7.58", "Si 5.42 6.22 7.58", "N 10.88 1.03 7.57", "Si -1.19 2.40 7.57", "Si 5.10 9.20 7.57", "Si -1.52 5.39 7.57", "N 1.99 9.00 7.56", "Si 5.07 1.56 7.55", "N -2.21 8.60 7.55", "N 8.52 5.16 7.54", "N 6.81 8.96 7.54", "Si 2.71 7.43 7.52", "Si 9.26 3.62 7.51", "N 4.35 4.89 7.48", "N 0.15 5.21 7.46", "N 6.75 1.38 7.44", "N 2.18 3.80 6.16", "N 2.19 11.38 6.14", "Si 1.50 2.21 6.12", "N -0.23 2.35 6.12", "N 8.77 7.59 6.11", "N -0.23 9.96 6.11", "N 4.60 2.41 6.11", "N 6.36 6.18 6.10", "N 4.64 10.02 6.10", "N -4.41 10.40 6.10", "Si 10.48 0.20 6.10", "Si 1.16 5.20 6.10", "Si 1.50 9.80 6.10", "N -1.99 6.20 6.10", "N 2.18 6.60 6.10", "Si 3.89 4.00 6.09", "Si 8.08 6.01 6.09", "Si -2.67 7.79 6.09", "Si 7.74 8.98 6.09", "N 8.77 2.78 6.09", "Si 7.75 1.38 6.08"]}, "beyond_DFT": {"method": "The RPA is exact exchange and the random-phase approximation's correlation on PBEsol's orbitals, in our DFT code, as single points without spin on the r²SCAN+rVV10 structures, and rSE adds renormalised single excitations. The slabs have one shifted k-point, or 2×2 where that needed a large correction, and 10 Å or more of vacuum, and the response a cutoff of 200 eV, with our DFT code's own corrections for the mesh and that cutoff. A 2×2 mesh moved three such energies by at most 2%, and six with large corrections by 1 to 22% (about 0.02 eV at most). 400 eV moved three on Si(100) by about 1%. These values haven't been checked against measurements.", "k_mesh": "1×1", "reaction": "HF(g) → HF(surface, split or whole)", "mean_from_the_starting_surface_eV": {"RPA": -0.88, "RPA+rSE": -1.01}}, "second_code": {"method": "r²SCAN+rVV10 single points on the same structures, in our DFT code and in VASP (600 eV), in eV. Both use one k-point, so they compare the codes and aren't converged values.", "HF(g) → HF(surface, split or whole)": {"our DFT code": -1.04, "VASP": -1.02}, "taking off SiF₄(g)": {"our DFT code": 4.47, "VASP": 4.49}}, "run_times": ["r²SCAN+rVV10 relaxation of the starting surface in our DFT code, with other functionals' single points (141 atoms): 465 s on 16 vCPUs (AMD EPYC).", "r²SCAN+rVV10 relaxations of a gas in our DFT code, with other functionals' single points, 3 runs (2 to 5 atoms): 56 to 1,851 s each on 8 vCPUs (AMD EPYC).", "relaxations with the treatment undone, on the learned potential PET-MAD-S (1.6): 36 s on 16 vCPUs (AMD EPYC 9755).", "HSE06 single points in our DFT code, from r²SCAN+rVV10's states (141 atoms): 1,055 s on 32 vCPUs (AMD EPYC 9755).", "basin hopping on the learned potentials PET-MAD-XS and PET-MAD-S (1.6), 6 runs (153 atoms): 5,588 to 9,027 s each on 16 vCPUs (AMD EPYC, Intel Xeon).", "relaxations with a learned potential, and not DFT, 5 runs (153 atoms): 2 to 45 s each on one shared H100.", "r²SCAN+rVV10 relaxations of a coverage's candidates in our DFT code, with other functionals' single points, 4 runs (153 atoms): 686 to 4,397 s each on 16 vCPUs (AMD EPYC 9755, Intel Xeon, Intel Xeon 6975P-C).", "r²SCAN+rVV10 relaxations of the surfaces that products leave behind, in our DFT code, with other functionals' single points (148 atoms): 2,509 s on 16 vCPUs (Intel Xeon 6975P-C).", "HSE06 single points in our DFT code, from r²SCAN+rVV10's states (153 atoms): 90 s on one H100.", "single point with r²SCAN+rVV10 in our DFT code, 3 runs (141 to 153 atoms): 88 to 255 s each on 16 vCPUs (AMD EPYC 9755, Intel Xeon).", "the RPA on PBEsol's orbitals, in our DFT code, 2 runs (141 to 153 atoms): 74 to 81 s each on one H100.", "the RPA on PBEsol's orbitals, in our DFT code (2 atoms): 10 s on one H200."]}